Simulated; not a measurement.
{"formula": "La2CuO4", "space_group": "Cmce", "property": "surface energy and band edges", "of": {"face": "(0 1 0)", "termination": "O, with La at 0.61 Å beneath it as cut"}, "method": {"name": "r²SCAN on a slab", "program": "dft", "known_error": "Magnets with a gap are untested, and on ten faces of other crystals ionisation energies were on average 0.8 eV too low in r²SCAN and 0.4 eV off in HSE06, and up to 1.7 and 1.1 too low."}, "notes": ["Those differ slightly, which adds to the error of any difference between the runs, and can by itself fail a check.", "The slab was started in the crystal's magnetic order, and no other was tried at the face.", "The moments are sizes, for each element's outermost atoms, however deep those lie. Each is within a sphere whose radius is about 0.4 of its atom's shortest bond, so a change in that bond at the face changes the value by that alone.", "The cut breaks 13.8 La–O (2.33 Å) bonds per nm², for the two new faces together.", "The slab's atoms weren't shaken in DFT, so any distortion that orders the orbitals at the face may have been missed. In our tests with a U on six faces whose ions have a choice of orbitals, shaking lowered two surface energies, by 12 and 23%.", "The slab is bare and stoichiometric. A learned potential (PET-OMat) chose its cut and starting positions, from which r²SCAN relaxed it, with its middle held. A reconstruction may have been missed.", "The remaining notes are on the crystal's structure and ground state.", "A real form can lie above another if it is made at high pressure or temperature. DFT can also misrank two forms, as r²SCAN puts rutile above anatase, and hcp Co above bcc.", "r²SCAN can choose the wrong magnetic order, or give one to a crystal that really has none."], "caution": "The crystal's structure or ground state is in some doubt; see the notes after the results.", "values": {"surface_energy_J_per_m2": 1.16, "ionisation_energy_eV": 4.01, "electron_affinity_eV": 3.13, "gap_at_face_eV": 0.88, "tensile_surface_stress_averaged_over_directions_N_per_m": 1.8, "outer_atoms_move_out_from_slab_middle_A": {"O": {"least": -0.11, "greatest": 0.04}}, "moment_within_spheres_of_topmost_atoms_μB": {"Cu": 0.51}, "their_moment_within_spheres_in_the_crystal_μB": {"Cu": 0.5}}, "structure": {"cell": {"a": 5.324, "b": 13.143, "c": 5.454}, "sites": [["La", "8f", 0, 0.1389, 0.4888], ["Cu", "4a", 0, 0, 0], ["O", "8e", 0.25, 0.4901, 0.25], ["O", "8f", 0, 0.1856, 0.0517]], "relaxed_in": "r²SCAN", "starting_structure": "a measured one from the Crystallography Open Database", "slab": {"atoms": 84, "thickness_A": 19.7, "surface_cell": {"a": 5.32, "b": 10.91, "gamma": 90.0}}}, "ground_state": {"method": "r²SCAN", "program": "dft", "energy_above_hull_meV_per_atom": 25, "magnetic_order": "antiferromagnetic"}, "notes_on_the_results": {"notes": ["Relaxing doubles the face's cell.", "A calculation of the band edges in HSE06 failed.", "The remaining notes are on the crystal's structure and ground state.", "The crystal lies 25 meV per atom above another structure of this formula, one from the Materials Project in space group I4/mmm.", "Without a U, the gap in r²SCAN of a compound with moments on an open d shell can be several times too narrow."]}, "run_times": {"this_property": ["The learned potential PET-OMat, first guess at the structure, which DFT may not use (14 atoms): 13 s on 4 vCPUs (AMD EPYC).", "The learned potential PET-OMat, screening and relaxations of candidate slabs, 4 runs: from 2.0 min (at most 96 atoms, 1 face) to 3.6 min (at most 96 atoms, 13 faces) on 16 vCPUs, summing to 11 min.", "r²SCAN single point, 14 runs (spin-polarised): from 18 s (14 atoms, 168 k-points) to 4.1 min (70 atoms, 24 k-points, cell with vacuum) on 16 vCPUs (AMD EPYC), summing to 24 min.", "r²SCAN relaxation in a fixed cell, 8 runs (spin-polarised, cell with vacuum): from 2.2 min (42 atoms, 20 k-points, 6 steps) to 6.2 min (140 atoms, 12 k-points, 5 steps) on 16 vCPUs (AMD EPYC), summing to 34 min.", "r²SCAN single point with band energies, 4 runs (spin-polarised): from 12 s (14 atoms, 162 k-points, bands at 1 k-point) to 8.5 min (84 atoms, 18 k-points, bands at 22 k-points, cell with vacuum) on 16 vCPUs, summing to 19 min.", "r²SCAN single point with band energies (14 atoms, 36 k-points, bands at 1 k-point, spin-polarised): 11 s on 4 vCPUs (AMD EPYC).", "HSE06 single point with band energies (14 atoms, 36 k-points, bands at 5 k-points, spin-polarised): 46 s on 16 vCPUs (AMD EPYC).", "HSE06 single point (42 atoms, 9 k-points, spin-polarised, cell with vacuum): 68 min on 16 vCPUs (AMD EPYC).", "HSE06 single point (56 atoms, 8 k-points, spin-polarised, cell with vacuum): 2.0 h on 32 vCPUs (AMD EPYC).", "r²SCAN single point, 2 runs (84 atoms, spin-polarised, cell with vacuum): 5.2 min (6 k-points) and 9.1 min (12 k-points) on 16 vCPUs (AMD EPYC).", "r²SCAN single point (140 atoms, 12 k-points, spin-polarised, cell with vacuum): 15 min on 32 vCPUs (AMD EPYC).", "r²SCAN single point with band energies (140 atoms, 12 k-points, bands at 17 k-points, spin-polarised, cell with vacuum): 24 min on 32 vCPUs (AMD EPYC).", "HSE06 single point, unfinished (84 atoms, 6 k-points, spin-polarised, cell with vacuum): 5.0 h on 32 vCPUs (AMD EPYC).", "HSE06 single point, unfinished (56 atoms, 8 k-points, spin-polarised, cell with vacuum): 5.0 h on 16 vCPUs (AMD EPYC).", "Together these used 369 vCPU-hours.", "These runs were for 4 cuts of its faces together."]}}